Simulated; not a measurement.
{"formula": "K3NaPb2O6", "space_group": "C2/m", "property": "relaxed structure and formation energy", "method": {"name": "r²SCAN", "program": "dft", "known_error": "On oxides and halides in our tests, it missed measured formation enthalpies by 0.07 eV per atom and volumes by 1% on average. Its competing phases and elements may have used any of our builds. Put on one zero, their energies agreed within 0.13 meV per atom in nine of ten, but about one magnetic run in fifty ended in another state."}, "notes": ["A learned potential took the relaxation's first steps, and DFT finished it. No distortion of lower symmetry was looked for, except any that an order of spins or orbitals brings, so the crystal may be unstable against one.", "The values with spin–orbit coupling rest on a further run, with no atom moved. All the others leave it out. In our tests on four compounds of Pb, formation energies lay 0.12 eV per atom below measured enthalpies on average without the coupling, and 0.03 below with it.", "The hull is built from a list of measured and predicted phases of these elements, in the same method. Most of those were relaxed by a learned potential and then loosely by DFT, which in a few left the potential's cell as it was.", "Without spin–orbit coupling, which lowers free atoms of Tl, Pb, Bi and Po, the cohesive energy is too high.", "A label such as K1 counts that element's sites, in the structure's order.", "The formation energy is relative to bcc K, bcc Na, fcc Pb and O₂ molecules.", "Our list of phases has no other structure of this formula, so none was compared.", "The gap in r²SCAN is typically 20 to 30% too narrow, by our tests."], "values": {"formation_energy_eV_per_atom": -1.444, "energy_above_hull_meV_per_atom": 0, "cohesive_energy_eV_per_atom": 3.64, "band_gap_eV": 1.9, "gap_is_direct": false, "least_direct_gap_eV": 2.01, "density_g_per_cm3": 5.88, "volume_Å3_per_atom": 15.32, "magnetic_order": "none", "formation_energy_with_spin_orbit_eV_per_atom": -1.404, "band_gap_with_spin_orbit_eV": 1.91, "least_direct_gap_with_spin_orbit_eV": 2.0, "dimensions_of_bonding": 3, "is_polar": false, "nearest_neighbours_Å": {"Pb–O": 2.23, "Na–O": 2.42, "K–O": 2.61}, "neighbours": {"K1": "6 O (2 at 2.61 and 4 at 2.78 Å) [KO₆ octahedron, angles 75 to 105°]", "K2": "6 O (2 at 2.65, 2 at 2.72 and 2 at 2.78 Å) [KO₆ octahedron, angles 73 to 109°]", "Na": "6 O (2 at 2.42 and 4 at 2.46 Å) [NaO₆ octahedron, angles 82 to 98°]", "Pb": "6 O at 2.23 Å [PbO₆ octahedron, angles 80 to 94°]", "O1": "2 Pb at 2.23 Å, 1 Na at 2.42 Å and 3 K (1 at 2.61 and 2 at 2.72 Å)", "O2": "2 Pb at 2.23 Å (99° apart), 1 Na at 2.46 Å and 3 K (1 at 2.65 and 2 at 2.78 Å)"}, "shortest_distances_of_other_pairs_Å": {"K–K": 3.18, "Pb–Pb": 3.39, "Na–Pb": 3.39, "K–Na": 3.6, "K–Pb": 3.65}, "lowest_mixture_of_other_formulas": [{"formula": "K2PbO3", "space_group": "P6_3/mcm", "share_of_atoms": 0.75, "formation_energy_eV_per_atom": -1.402, "structure_is_from": "the Materials Project"}, {"formula": "Na2PbO3", "space_group": "C2/c", "share_of_atoms": 0.25, "formation_energy_eV_per_atom": -1.494, "structure_is_from": "the Materials Project"}], "energy_above_that_mixture_meV_per_atom": -19}, "structure": {"cell": {"a": 5.878, "b": 10.183, "c": 6.449, "beta": 107.65}, "sites": [["K", "2a", 0, 0, 0], ["K", "4g", 0, 0.3437, 0], ["Na", "2d", 0, 0.5, 0.5], ["Pb", "4h", 0, 0.1672, 0.5], ["O", "4i", 0.2033, 0, 0.6916], ["O", "8j", 0.2474, 0.3182, 0.6961]], "relaxed_in": "r²SCAN", "before_relaxation": {"source": "a calculated one from the Open Quantum Materials Database", "space_group": "C2/m", "cell": {"a": 5.876, "b": 10.186, "c": 6.399, "beta": 107.84}, "sites": [["K", "2a", 0, 0, 0], ["K", "4g", 0, 0.3435, 0], ["Na", "2d", 0, 0.5, 0.5], ["Pb", "4h", 0, 0.1673, 0.5], ["O", "4i", 0.2082, 0, 0.6948], ["O", "8j", 0.247, 0.3201, 0.6996]]}}, "notes_on_the_results": {"notes": ["Through its 6 O, Na shares edges with 6 Pb. Through its 6 O, Pb shares edges with 3 Na and 3 Pb. That count leaves out K.", "The relaxed crystal is itself among the listed phases, one from OQMD.", "No moments survive from a start with parallel spins.", "The band gap is indirect, from a point near k = (0.3, 0.96, −0.07) to Γ. The least direct gap lies at Γ. Here k is in the reciprocal axes of the conventional cell."]}, "run_times": {"relaxation_and_ground_state": ["The learned potential PET-MAD, first guess at the structure, which DFT may not use (12 atoms): 11 s on 4 vCPUs (AMD EPYC).", "r²SCAN single point, 3 runs (12 atoms): from 11 s (40 k-points) to 33 s (245 k-points) on 4 vCPUs (Intel Xeon), summing to 64 s.", "r²SCAN relaxation (12 atoms, 60 k-points, 5 steps): 24 s on 4 vCPUs (Intel Xeon).", "r²SCAN single point with band energies (12 atoms, 60 k-points, bands at 119 k-points): 11 s on 16 vCPUs (Intel Xeon).", "r²SCAN single point with band energies, 2 runs (12 atoms, 60 k-points): 17 s (bands at 17 k-points) and 22 s (bands at 57 k-points) on 4 vCPUs (Intel Xeon).", "r²SCAN+SOC single point with band energies (12 atoms, 40 k-points, bands at 12 k-points): 12 s on 16 vCPUs (Intel Xeon).", "Together these used 15 vCPU-minutes."]}}